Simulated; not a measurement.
{"formula": "CsRbTeF6", "space_group": "P3", "property": "relaxed structure and formation energy", "method": {"name": "r²SCAN", "program": "dft", "known_error": "On oxides and halides in our tests, it missed measured formation enthalpies by 0.07 eV per atom and volumes by 1% on average. Its competing phases and elements may have used any of our builds. Put on one zero, their energies agreed within 0.13 meV per atom in nine of ten, but about one magnetic run in fifty ended in another state."}, "notes": ["A learned potential took the relaxation's first steps, and DFT finished it. No distortion of lower symmetry was looked for, except any that an order of spins or orbitals brings, so the crystal may be unstable against one.", "The values with spin–orbit coupling rest on a further run, with no atom moved. All the others leave it out.", "The hull is built from a list of measured and predicted phases of these elements, in the same method. Most of those were relaxed by a learned potential and then loosely by DFT, which in a few left the potential's cell as it was.", "A label such as F1 counts that element's sites, in the structure's order.", "The formation energy is relative to bcc Cs, bcc Rb, trigonal Te and F₂ molecules.", "Our list of phases has no other structure of this formula, so none was compared.", "The gap of a halide in r²SCAN is typically 25 to 35% too narrow, by our tests.", "With spin–orbit coupling a gap in r²SCAN is usually too narrow, so it needn't be nearer the real one than the gap without."], "structure": {"cell": {"a": 6.656, "c": 4.407}, "sites": [["Cs", "1a", 0, 0, 0], ["Rb", "1b", "1/3", "2/3", 0.3912], ["Te", "1c", "2/3", "1/3", 0.7619], ["F", "3d", 0.022, 0.4527, 0.8887], ["F", "3d", 0.4108, 0.2462, 0.4705]], "relaxed_in": "r²SCAN", "before_relaxation": {"source": "a calculated one from the Alexandria database", "space_group": "P3", "cell": {"a": 6.668, "c": 4.686}, "sites": [["Cs", "1a", 0, 0, 0], ["Rb", "1b", "1/3", "2/3", 0.3985], ["Te", "1c", "2/3", "1/3", 0.741], ["F", "3d", 0.0148, 0.4609, 0.8971], ["F", "3d", 0.3984, 0.2344, 0.4681]]}}, "values": {"formation_energy_eV_per_atom": -2.649, "energy_above_hull_meV_per_atom": 3, "cohesive_energy_eV_per_atom": 3.65, "band_gap_eV": 5.26, "gap_is_direct": true, "least_direct_gap_eV": 5.26, "density_g_per_cm3": 4.52, "volume_Å3_per_atom": 18.79, "magnetic_order": "none", "formation_energy_with_spin_orbit_eV_per_atom": -2.64, "band_gap_with_spin_orbit_eV": 5.08, "least_direct_gap_with_spin_orbit_eV": 5.11, "dimensions_of_bonding": 3, "is_polar": true, "nearest_neighbours_Å": {"Te–F": 1.97, "Rb–F": 2.86, "Cs–F": 2.98}, "neighbours": {"Cs": "9 F (3 at 2.98, 3 at 3.16 and 3 at 3.34 Å) [3 more F at 3.75 Å]", "Rb": "9 F (3 at 2.86, 3 at 2.88 and 3 at 3.11 Å) [3 more F at 3.64 Å]", "Te": "6 F (3 at 1.97 and 3 at 2.16 Å)", "F1": "1 Te at 2.16 Å, 2 Rb at 2.86 and 2.88 Å and 1 Cs at 2.98 Å", "F2": "1 Te at 1.97 Å, 1 Rb at 3.11 Å and 2 Cs at 3.16 and 3.34 Å"}, "lowest_mixture_of_other_formulas": [{"formula": "Cs2TeF6", "space_group": "P31c", "share_of_atoms": 0.5, "formation_energy_eV_per_atom": -2.662, "structure_is_from": "our own calculations"}, {"formula": "RbTeF5", "space_group": "Pnma", "share_of_atoms": 0.389, "formation_energy_eV_per_atom": -2.576, "structure_is_from": "the Materials Project"}, {"formula": "RbF", "space_group": "Fm-3m", "share_of_atoms": 0.111, "formation_energy_eV_per_atom": -2.87, "structure_is_from": "the Materials Project"}], "energy_above_that_mixture_meV_per_atom": 3}, "notes_on_the_results": {"notes": ["The relaxed crystal is itself among the listed phases, one from Alexandria.", "No moments survive from a start with parallel spins.", "The band gap is direct, at a point near k = (0.67, −0.33, 0.49). The conduction bands are as low at L, to within 0.01 eV. Here k is in the reciprocal axes of the conventional cell."]}, "run_times": {"relaxation_and_ground_state": ["The learned potential PET-MAD, first guess at the structure, which DFT may not use (9 atoms): 10 s on 4 vCPUs (Intel Xeon).", "r²SCAN single point, 3 runs (9 atoms): from 8 s (243 k-points) to 9 s (36 k-points) on 4 vCPUs, summing to 26 s.", "r²SCAN relaxation (9 atoms, 48 k-points, 8 steps): 11 s on 4 vCPUs (AMD EPYC).", "r²SCAN single point with band energies, 2 runs (9 atoms, 48 k-points): 13 s (bands at 76 k-points) and 14 s (bands at 31 k-points) on 4 vCPUs.", "r²SCAN+SOC single point with band energies (9 atoms, 36 k-points, bands at 11 k-points): 25 s on 4 vCPUs (Intel Xeon).", "r²SCAN+SOC single point with band energies (9 atoms, 36 k-points, with a search for the band edges over many further k-points): 5 s on 16 vCPUs (AMD EPYC).", "Together these used 7.9 vCPU-minutes."]}}